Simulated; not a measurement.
{"formula": "Ca6In5Al", "space_group": "Cmmm", "property": "electric field gradients and quadrupole couplings", "method": {"name": "r²SCAN", "program": "dft", "known_error": "In our tests on 74 crystals, 83 quadrupole couplings of various elements lay typically 10% from the measured ones, and within 25% four times in five, though small ones can be far off."}, "notes": ["The gradients are for atoms at rest. Vzz is the tensor's principal value of largest size. A coupling is the size of eQVzz/h, for the isotope's tabulated quadrupole moment Q (Stone, IAEA, INDC(NDS)-0833, 2021). A site's number counts its element's sites in the structure's order.", "Spin–orbit coupling is left out, which can move the gradients at and beside In. In our tests it moved some heavy elements' by next to nothing, and Bi's in Bi₂Se₃ by over half."], "caution": "Some of these results are doubtful; see the notes after them.", "structure": {"cell": {"a": 5.395, "b": 16.19, "c": 7.64}, "sites": [["Ca", "4k", 0, 0, 0.2527], ["Ca", "8n", 0, 0.3347, 0.252], ["In", "2b", 0.5, 0, 0], ["In", "4i", 0, 0.1674, 0], ["In", "4j", 0, 0.1658, 0.5], ["Al", "2c", 0.5, 0, 0.5]], "relaxed_in": "r²SCAN", "starting_structure": "a calculated one from the Alexandria database"}, "values": {"sites": {"Ca1": {"Vzz_1e21_V_per_m2": null}, "Ca2": {"Vzz_1e21_V_per_m2": null}, "In1": {"Vzz_1e21_V_per_m2": null}, "In2": {"Vzz_1e21_V_per_m2": null}, "In3": {"Vzz_1e21_V_per_m2": 0.58, "asymmetry": 0.03, "isotope": "115In", "quadrupole_coupling_size_MHz": 10.9, "highest_NQR_line_MHz": 1.82}, "Al": {"Vzz_1e21_V_per_m2": -0.07, "asymmetry": 0.51, "Vzz_axis": "along b", "isotope": "27Al", "quadrupole_coupling_size_MHz": 0.26, "highest_NQR_line_MHz": 0.075}}}, "ground_state": {"method": "r²SCAN", "program": "dft", "energy_above_hull_meV_per_atom": 29, "magnetic_order": "none"}, "notes_on_the_results": {"notes": ["In 10²¹ V/m², Vzz comes out as +0.02 (asymmetry 0.06) at Ca1, +0.04 (asymmetry 0.91) at Ca2, −0.56 (asymmetry 0.89) at In1 and −0.29 (asymmetry 0.44) at In2. That isn't given as a value, since it changes much with the k-points.", "At Al, a coarser mesh of k-points changes the gradient by 17%.", "By Löwdin's projections, Al's p orbital along the axis of Vzz holds 0.77 electrons, and the two across it 0.77 each on average. These counts move charge from anions to cations, so they compare only between sites with like neighbours, and to about 0.03 electron. In our tests an imbalance of under 0.2 electron followed the gradient poorly.", "At In3, a coarser mesh of k-points may change the gradient by up to a quarter, or by 0.04 × 10²¹ V/m² where it is small.", "Where the asymmetry is near 1, Vzz's sign and axis say little."]}, "run_times": {"this_property": ["r²SCAN single point with electric field gradients, 2 runs (12 atoms): 10 s (270 k-points) and 19 s (560 k-points) on 16 vCPUs (AMD EPYC).", "r²SCAN single point (12 atoms, 270 k-points): 11 s on 16 vCPUs (AMD EPYC).", "Together these used 11 vCPU-minutes."]}}